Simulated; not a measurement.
{"formula": "Y8Pt3Se4S", "space_group": "R-3m", "property": "plasma frequency and Fermi velocity", "method": {"name": "r²SCAN", "program": "The DFT code and BoltzTraP2 26.3.1", "known_error": "In our tests on 28 metals, its plasma frequencies missed the measured ones by 13% in the median and were mostly too high, most of all in the magnets Fe and FeSn, at 1.7 and 2.6 times the measured."}, "notes": ["BoltzTraP2 interpolated the bands from 417 irreducible k-points. The sums over the Fermi surface are at 300 K, without spin–orbit coupling. The plasma frequency is Drude's, unscreened. All electrons are taken to have one mean free path λ, which isn't calculated. Correlations that make electrons heavier are left out."], "values": {"plasma_frequency_eV": 2.45, "rms_fermi_velocity_1e5_m_per_s": 3.01, "resistivity_times_mean_free_path_1e-16_ohm_m2": 27.0, "lowest_plasma_frequency_eV": 2.27, "highest_plasma_frequency_eV": 2.78, "resistivity_times_mean_free_path_along_best_axis_1e-16_ohm_m2": 22.5, "resistivity_times_mean_free_path_along_worst_axis_1e-16_ohm_m2": 30.0}, "structure": {"cell": {"a": 8.055, "c": 20.695}, "sites": [["Y", "6c", 0, 0, 0.2428], ["Y", "18h", 0.164, 0.836, 0.0887], ["Pt", "9d", 0.5, 0, 0.5], ["Se", "3a", 0, 0, 0], ["Se", "9e", 0.5, 0, 0], ["S", "3b", 0, 0, 0.5]], "relaxed_in": "r²SCAN", "starting_structure": "a calculated one from the Alexandria database"}, "ground_state": {"method": "r²SCAN", "program": "dft", "energy_above_hull_meV_per_atom": 52, "magnetic_order": "none"}, "notes_on_the_results": {"notes": ["The plasma frequency is 2.27 eV in the ab plane and 2.78 along c, with a root mean square of 2.45. On their own k-mesh, these sums have 0.62 states per eV and atom at the Fermi level.", "The resistivity times λ is 30.0 × 10⁻¹⁶ Ω m² in the ab plane and 22.5 along c, with a harmonic mean of 27.0."]}, "run_times": {"this_property": ["r²SCAN single point with band energies, 7 runs (16 atoms, 5×5×5 k-mesh): from 7 s (bands at 32 k-points) to 55 s (bands at 320 k-points) on 16 vCPUs, summing to 3.2 min.", "BoltzTraP2, band interpolation and Boltzmann transport, 4 runs (16 atoms, 8 bands): from 3 s (32 irreducible k-points) to 5 s (417 irreducible k-points) on 4 vCPUs (AMD EPYC), summing to 16 s.", "Together these used 52 vCPU-minutes."]}}